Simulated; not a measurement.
{"formula": "K3Ho3NpS8", "space_group": "R-3m", "property": "effective masses", "method": {"name": "r²SCAN+rVV10 without spin–orbit coupling or phonons, as the bare bands' conductivity masses, averaged over each edge's carriers at 300 K", "program": "Our DFT code and BoltzTraP2 26.3.1 (and our DFT code for the ground state's spin–orbit coupling)"}, "notes": ["A carrier's mass is the harmonic mean over directions.", "The distance to the next band is the least at one k-point, among the states within 0.1 eV of the edge.", "The masses are averaged over magnetic domains.", "Real 4f levels, which are left out, can lie within the gap, and then take the place of a band edge.", "The moments are held in their order, which a real crystal may have lost at 300 K. Another order, even of nearly the same energy, can halve or double a heavy mass.", "Values are capped at 50 mₑ. A heavier mass is only rough, and the interpolation's noise can make it far too light.", "In reality an actinide's 5f bands are much changed by spin–orbit coupling and by correlation, which are left out, so the figures for any edge that is made of them are only a rough guide.", "The remaining notes are on the crystal's structure and ground state.", "Ho is calculated as trivalent, with its 4f electrons held in the core, so their moment and levels are left out. Its PAW file is pslibrary's, regenerated with an added f projector that was set by agreement with VASP.", "A partly filled 5f shell has several states in r²SCAN, and a calculation can end in one that is up to 0.1 eV per atom above the lowest, with another gap and another ranking of the magnetic orders.", "The ground state's moments on neptunium are the spins alone, without the orbital moments that spin–orbit coupling brings. The real moments on neptunium, and their order, may be quite different, or they may vanish.", "r²SCAN puts the filled 5f levels of neptunium too high and the empty ones too low, so the real gap may be much wider than r²SCAN's.", "With spin–orbit coupling a gap in r²SCAN+rVV10 is usually too narrow, so it needn't be nearer the real one than the gap without.", "r²SCAN+rVV10 can choose the wrong magnetic order, or give one to a crystal that really has none."], "caution": "Some of these results are doubtful; see the notes after them.", "structure": {"cell": {"a": 7.961, "c": 22.035}, "sites": [["K", "9d", 0.5, 0, 0.5], ["Ho", "9e", 0.5, 0, 0], ["Np", "3a", 0, 0, 0], ["S", "6c", 0, 0, 0.2662], ["S", "18h", 0.1653, 0.8347, 0.0663]], "relaxed_in": "r²SCAN+rVV10", "starting_structure": "a calculated one from the Alexandria database"}, "values": {"electron_mass_mₑ": 4.3, "electron_masses_by_direction_mₑ": {"in the ab plane": 2.9, "along c": "over 50"}, "electron_density_of_states_mass_mₑ": 7.6, "effective_density_of_conduction_states_at_300_K_per_cm3": 5.2e+20, "distance_to_the_next_conduction_band_of_its_spin_eV": 0.04, "hole_mass_mₑ": 9.2, "hole_masses_by_direction_mₑ": {"in the ab plane": 6.2, "along c": "over 50"}, "hole_density_of_states_mass_mₑ": 6.7, "effective_density_of_valence_states_at_300_K_per_cm3": 4.3e+20, "distance_to_the_next_valence_band_of_its_spin_eV": 0.02}, "ground_state": {"method": "r²SCAN+rVV10", "program": "Our DFT code, and our DFT code for spin–orbit coupling", "energy_above_hull_meV_per_atom": 11, "magnetic_order_without_4f_moments": "antiferromagnetic", "kind_of_order_is_decided_in_this_method": false}, "notes_on_the_results": {"notes": ["Electrons: 2.88 mₑ in the ab plane and over 1600 along c, with a harmonic mean of 4.32. Their density-of-states mass, with all bands and valleys, is 7.55 mₑ. At the edge's own wavevector, the next band of its spin lies 0.10 eV higher. Among the states within 0.1 eV of the edge, that vertical distance falls to about 0.04 eV.", "Holes: 6.25 mₑ in the ab plane and 140 along c, with a harmonic mean of 9.18. Their density-of-states mass, with all bands and valleys, is 6.68 mₑ. At the edge's own wavevector, the next band of its spin lies 0.07 eV lower. Among the states within 0.1 eV of the edge, that vertical distance falls to about 0.02 eV.", "The gap of these bands, 1.51 eV, is well under HSE06's, 2.98, so their edges may be other states than the real ones, or have other shapes.", "The magnetic cell is twice as large as the crystal's primitive cell. That folds the bands, so the next band can be the same one, brought from another wavevector.", "The remaining notes are on the crystal's structure and ground state.", "The magnetic order is undecided, since the states that were compared may fill their orbitals differently.", "The earlier builds can't add it with PAW files that hold 4f electrons in the core. The runs started from the ground state's moments, but not from its filling of the f orbitals, and may have ended in another. The two runs' gaps are 1.41 eV with the coupling and 1.59 eV without it, and the gap that is given adds that change to the ground state's own. The run with the coupling was started afresh, and also from the state without it. The starts ended within 0.1 meV per atom of each other, and the first is given."], "on_the_method": {"known_error": "We have no test on magnets or on bands as narrow as its electrons' and holes', whose masses depend strongly on the functional, and whose real carriers often hop as small polarons."}}, "run_times": {"this_property": ["Our DFT code, r²SCAN+rVV10 single point with band energies, 6 runs (30 atoms, 64 k-points, spin-polarised): from 2.3 min (bands at 1 k-point) to 12 min (bands at 320 k-points) on 16 vCPUs (Intel Xeon), summing to 42 min.", "BoltzTraP2, band interpolation and Boltzmann transport (30 atoms, 14 bands, 361 irreducible k-points): 5 s on 4 vCPUs (Intel Xeon).", "Together these used 11 vCPU-hours."]}}